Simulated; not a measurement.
{"formula": "C8H24Cl2N2O", "space_group": "C2/c", "property": "effective masses", "method": {"name": "r²SCAN+rVV10 without spin–orbit coupling or phonons, as the bare bands' conductivity masses, averaged over each edge's carriers at 300 K", "program": "The DFT code and BoltzTraP2 26.3.1"}, "notes": ["A carrier's mass is the harmonic mean over directions.", "The distance to the next band is the least at one k-point, among the states within 0.1 eV of the edge.", "A density-of-states mass gives the effective density of states at 300 K, and can lie under the conductivity mass where a band isn't parabolic.", "Values are capped at 50 mₑ. A heavier mass is only rough, and the interpolation's noise can make it far too light.", "Coordinates of k are in the reciprocal axes of the conventional cell.", "The remaining notes are on the crystal's structure and ground state.", "In a crystal of molecules, the gap in r²SCAN+rVV10 was typically 35 to 45% narrower than by G₀W₀ in our tests."], "caution": "Some of these results are doubtful; see the notes after them.", "structure": {"cell": {"a": 23.575, "b": 4.94, "c": 10.844, "beta": 101.74}, "sites": [["C", "8f", 0.1297, 0.1746, 0.193], ["C", "8f", 0.1529, 0.0815, 0.7624], ["C", "8f", 0.2046, 0.0247, 0.8685], ["C", "8f", 0.2273, 0.2794, 0.941], ["H", "8f", 0.0218, 0.3252, 0.8131], ["H", "8f", 0.0425, 0.0723, 0.1785], ["H", "8f", 0.0544, 0.306, 0.0719], ["H", "8f", 0.0687, -0.0225, 0.055], ["H", "8f", 0.1186, 0.1726, 0.8035], ["H", "8f", 0.1277, 0.3374, 0.2596], ["H", "8f", 0.156, 0.2402, 0.1264], ["H", "8f", 0.1639, 0.2298, 0.6959], ["H", "8f", 0.1911, 0.1214, 0.4331], ["H", "8f", 0.1907, 0.3894, 0.966], ["H", "8f", 0.2396, 0.0727, 0.3318], ["H", "8f", 0.2455, 0.4171, 0.8797], ["O", "4e", 0, 0.7979, 0.25], ["N", "8f", 0.0697, 0.1326, 0.1204], ["Cl", "8f", 0.0673, 0.3637, 0.4381]], "relaxed_in": "r²SCAN+rVV10", "starting_structure": "a measured one from the Crystallography Open Database"}, "values": {"electron_mass_mₑ": 1.3, "electron_masses_by_direction_mₑ": {"along b": 0.81, "along c": 1.0, "normal to the bc plane": "over 50"}, "electron_density_of_states_mass_mₑ": 1.8, "effective_density_of_conduction_states_at_300_K_per_cm3": 6.1e+19, "conduction_bottom_at": "zone-boundary point k = (1, 0, 0)", "distance_to_the_next_conduction_band_eV": 0.17, "hole_mass_mₑ": 47, "hole_masses_by_direction_mₑ": {"at 13° from c": 38, "along b": 41, "at 13° from the normal to the bc plane": "over 50"}, "hole_density_of_states_mass_mₑ": 18, "effective_density_of_valence_states_at_300_K_per_cm3": 1.9e+21, "valence_top_at": "zone-boundary point k = (0.5, 0.5, 0)", "distance_to_the_next_valence_band_eV": 0.0}, "ground_state": {"method": "r²SCAN+rVV10", "program": "dft", "energy_above_hull_meV_per_atom": 53, "magnetic_order": "none"}, "notes_on_the_results": {"notes": ["Electrons, whose edge lies at the zone-boundary point k = (1, 0, 0): 0.81 mₑ along b, 1.00 along c and 62 normal to the bc plane, with a harmonic mean of 1.33. Their density-of-states mass, with all bands and valleys, is 1.81 mₑ. At the edge's own wavevector, the next band lies 0.25 eV higher. Among the states within 0.1 eV of the edge, that vertical distance falls to about 0.17 eV.", "Holes, whose edge lies at the zone-boundary point k = (0.5, 0.5, 0): 38.0 mₑ at 13° from c, 41.3 along b and 77 at 13° from the normal to the bc plane, with a harmonic mean of 47.2. Their density-of-states mass, with all bands and valleys, is 17.8 mₑ. At the edge's own wavevector, the next band lies 0.05 eV lower. Among the states within 0.1 eV of the edge, that vertical distance falls to zero.", "The remaining notes are on the crystal's structure and ground state.", "Its volume ends 7% smaller than in the measured structure from which it began. The calculation leaves out thermal and zero-point expansion."], "on_the_method": {"known_error": "We have no test on crystals of molecules or on bands as narrow as its holes', whose masses depend strongly on the functional, and whose real carriers often hop as small polarons."}}, "run_times": {"this_property": ["r²SCAN+rVV10 single point with band energies, 6 runs (74 atoms, 25 k-points): from 14 s (bands at 5 k-points) to 95 s (bands at 320 k-points) on 16 vCPUs (Intel Xeon), summing to 5.5 min.", "BoltzTraP2, band interpolation and Boltzmann transport (74 atoms, 14 bands, 416 irreducible k-points): 12 s on 4 vCPUs (Intel Xeon).", "Together these used 88 vCPU-minutes."]}}